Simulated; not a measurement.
{"formula": "SrC2", "space_group": "I4/mmm", "property": "relaxed structure and ground state", "method": {"name": "r²SCAN", "program": "ABINIT 10.8.3", "in_general": "The crystal is relaxed with density functional theory in ABINIT, a plane-wave PAW code, using r²SCAN, a meta-GGA functional, with spin. DFT starts from a learned potential's guess (PET-MAD or PET-OMat) where that lies near the starting structure, and from the starting structure too where the guess goes far. A few collinear magnetic orders are tried wherever a moment survives, and the relaxation keeps the starting symmetry unless such an order lowers it. All this is at 0 K, for perfectly ordered crystals, without zero-point energy, spin–orbit coupling, a Hubbard U or long-range dispersion forces. ABINIT's PAW files are the JTH set, which was made with PBE."}, "structure": {"cell": {"a": 4.102, "c": 6.805}, "sites": [["Sr", "2a", 0, 0, 0], ["C", "4e", 0, 0, 0.4078]], "relaxed_in": "r²SCAN", "starting_structure": "a calculated one from the Materials Project", "before_relaxation": {"space_group": "I4/mmm", "cell": {"a": 4.098, "c": 6.813}, "sites": [["Sr", "2a", 0, 0, 0], ["C", "4e", 0, 0, 0.4079]]}}, "values": {"volume_Å3_per_atom": 19.09, "density_g_per_cm3": 3.24, "formation_energy_eV_per_atom": -0.131, "band_gap_eV": 1.98, "least_direct_gap_eV": 2.77, "magnetic_order": "none"}, "notes_on_the_results": {"notes": ["Relaxed SrC₂: space group I4/mmm, 3 atoms in the primitive cell, 19.09 Å³ per atom, 3.24 g/cm³", "Neighbours: Sr has 10 C (2 at 2.78 and 8 at 2.97 Å). C has 1 C at 1.25 Å and 5 Sr (1 at 2.78 and 4 at 2.97 Å).", "Formation energy: −0.131 eV per atom, from fcc Sr (space group Fm-3m, ferromagnetic in r²SCAN, unlike the real metal; the moments lower it by about 8 meV per atom) and graphite (space group P6_3/mmc).", "Magnetism: no moments survive from a start with parallel spins.", "Band gap (r²SCAN): 1.98 eV, indirect, from a point near k = (0.02, 0, 0.8) to the zone-boundary point k = (0.5, 0.5, 0). The least direct gap is 2.77 eV, at the zone-boundary point k = (0.5, 0.5, 0). Here k is in the reciprocal axes of the conventional cell."]}, "run_times": {"this_calculation": ["ABINIT, r²SCAN single point, 2 runs (3 atoms): 37 s (300 k-points) and 38 s (75 k-points, spin-polarised, light settings) on 16 vCPUs (AMD EPYC).", "The learned potential PET-OMat, finite-difference Hessian to precondition DFT's relaxation (3 atoms): 11 s on 4 vCPUs (AMD EPYC).", "ABINIT, r²SCAN relaxation (3 atoms, 75 k-points, 3 steps): 76 s on 16 vCPUs (AMD EPYC).", "ABINIT, r²SCAN single point with band energies (3 atoms, 144 k-points, bands at 129 k-points): 52 s on 16 vCPUs (AMD EPYC).", "Together these used 55 vCPU-minutes."]}}